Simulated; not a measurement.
{"formula": "Ba8Sr2Mg", "space_group": "C2/m", "property": "magnetic moments under pressure", "method": {"name": "r²SCAN, from cells of slightly less and more volume with the shape and atoms relaxed, at 0 K", "program": "dft", "known_error": "In our tests of r²SCAN on three strongly magnetic metals, the net moment's fall with pressure was within 12% of the measured one in two of them, but three times too small in YFe₂, and in 29 crystals whose d ln m/d ln V was 1 or more, another meta-GGA found no magnetic order in half, and typically differed by a factor of two in the rest."}, "caution": "The crystal's structure or ground state is in some doubt; see the notes after the results.", "structure": {"cell": {"a": 23.694, "b": 6.976, "c": 8.014, "beta": 87.76}, "sites": [["Ba", "4i", 0.0791, 0, 0.3968], ["Ba", "4i", 0.1576, 0, 0.886], ["Ba", "4i", 0.2599, 0, 0.3304], ["Ba", "4i", 0.4579, 0, 0.2395], ["Sr", "4i", 0.3483, 0, 0.8009], ["Mg", "2a", 0, 0, 0]], "relaxed_in": "r²SCAN", "starting_structure": "a calculated one from the Alexandria database"}, "values": {"hydrostatic_bulk_modulus_GPa": 9.4}, "ground_state": {"method": "r²SCAN", "program": "dft", "energy_above_hull_meV_per_atom": 31, "magnetic_order": "antiferromagnetic"}, "notes_on_the_results": {"notes": ["With 2% less and more volume (steps of 0.02 in ln V), and the shape and atoms relaxed, in the same magnetic order, the pressure changes by +0.19 and −0.18 GPa, which is a bulk modulus of 9.4 GPa. Each 1% of volume changes a by 0.31%, b by 0.34% and c by 0.35%, and the angles too.", "The integral of the spin density's size, which is 0.68 μB per atom, changes by −0.33% when squeezed and by +0.26% when stretched, so d ln m/d ln V is 0.15.", "The remaining notes are on the crystal's structure and ground state.", "The crystal's relaxation moved far from the starting structure.", "DFT often gives a metal weak moments that the real one lacks, so this one's may not be real."]}, "run_times": {"this_property": ["r²SCAN relaxation in a fixed cell, 7 runs (22 atoms, 72 k-points, spin-polarised): from 1.8 min (1 step) to 3.3 min (3 steps) on 16 vCPUs (AMD EPYC), summing to 18 min."]}}